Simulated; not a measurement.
{"formula": "Rb3NpTi2O8", "space_group": "P-3m1", "property": "effective masses", "method": {"name": "r²SCAN without spin–orbit coupling or phonons, as the bare bands' conductivity masses, averaged over each edge's carriers at 300 K", "program": "The DFT code and BoltzTraP2 26.3.1", "known_error": "We have no test on magnets or on bands as narrow as its electrons', whose masses depend strongly on the functional, and whose real carriers often hop as small polarons."}, "notes": ["A carrier's mass is the harmonic mean over directions.", "The distance to the next band is the least at one k-point, among the states within 0.1 eV of the edge.", "A density-of-states mass is that of one band with both spins which would hold as many carriers.", "The moments are held in their order, which a real crystal may have lost at 300 K. Another order, even of nearly the same energy, can halve or double a heavy mass.", "Values are capped at 50 mₑ. A heavier mass is only rough, and the interpolation's noise can make it far too light.", "In reality an actinide's 5f bands are much changed by spin–orbit coupling and by correlation, which are left out, so the figures for any edge that is made of them are only a rough guide.", "The remaining notes are on the crystal's structure and ground state.", "A partly filled 5f shell has several states in r²SCAN, and a calculation can end in one that is up to 0.1 eV per atom above the lowest, with another gap and another ranking of the magnetic orders.", "The ground state's moments on neptunium are the spins alone, without the orbital moments that spin–orbit coupling brings. The real moments on neptunium, and their order, may be quite different, or they may vanish.", "r²SCAN puts the filled 5f levels of neptunium too high and the empty ones too low, so the real gap may be much wider than r²SCAN's, as it was by 1.5 to 2 eV in our tests of three dioxides.", "The ground state's two gaps alone don't show whether spin–orbit coupling has inverted the bands.", "With spin–orbit coupling a gap in r²SCAN is usually too narrow, unless the bands are inverted, so it needn't be nearer the real one than the gap without.", "r²SCAN can choose the wrong magnetic order, or give one to a crystal that really has none."], "caution": "Some of these results are doubtful; see the notes after them.", "values": {"electron_mass_mₑ": 3.3, "electron_masses_by_direction_mₑ": {"in the ab plane": 2.2, "along c": "over 50"}, "electron_density_of_states_mass_mₑ": 4.3, "effective_density_of_conduction_states_at_300_K_per_cm3": 2.3e+20, "conduction_bottom_at": "A", "distance_to_the_next_conduction_band_of_its_spin_eV": 0.0, "distance_to_the_conduction_bottom_of_the_other_spin_eV": 0.62, "hole_mass_mₑ": 2.9, "hole_masses_by_direction_mₑ": {"in the ab plane": 1.9, "along c": "over 50"}, "hole_density_of_states_mass_mₑ": 2.8, "effective_density_of_valence_states_at_300_K_per_cm3": 1.2e+20, "valence_top_at": "A", "distance_to_the_next_valence_band_of_its_spin_eV": 0.62, "distance_to_the_valence_top_of_the_other_spin_eV": 1.65}, "structure": {"cell": {"a": 6.045, "c": 7.967}, "sites": [["Rb", "1a", 0, 0, 0], ["Rb", "2d", "1/3", "2/3", 0.2856], ["Np", "1b", 0, 0, 0.5], ["Ti", "2d", "1/3", "2/3", 0.7374], ["O", "2d", "1/3", "2/3", 0.95], ["O", "6i", 0.1654, 0.8346, 0.658]], "relaxed_in": "r²SCAN", "starting_structure": "a calculated one from the Alexandria database"}, "ground_state": {"method": "r²SCAN", "program": "dft", "energy_above_hull_meV_per_atom": 66, "magnetic_order": "ferromagnetic", "kind_of_order_is_decided_in_this_method": false}, "notes_on_the_results": {"notes": ["Spin–orbit coupling, which is left out, takes much of r²SCAN's gap, so the real masses may be far from these, and even several times lighter.", "Electrons, whose edge lies at A: 2.19 mₑ in the ab plane and 360 along c, with a harmonic mean of 3.27. Their density-of-states mass, that of one band with both spins which would hold as many carriers as all their valleys do, is 4.33 mₑ. Two bands of one spin meet at the edge, to within 5 meV. The other spin's edge lies about 0.62 eV higher.", "Holes, whose edge lies at A: 1.92 mₑ in the ab plane and 29000 along c, with a harmonic mean of 2.87. Their density-of-states mass, that of one band with both spins which would hold as many carriers as all their valleys do, is 2.77 mₑ. At the edge's own wavevector, the next band of its spin lies 0.73 eV lower. Among the states within 0.1 eV of the edge, that vertical distance falls to about 0.62 eV. The other spin's edge lies about 1.65 eV lower.", "The gap of these bands, 0.86 eV, is well under HSE06's, 2.80, so their edges may be other states than the real ones, or have other shapes.", "The remaining notes are on the crystal's structure and ground state.", "The magnetic order is undecided, since the lowest states are too close to rank with confidence."]}, "run_times": {"this_property": ["r²SCAN single point with band energies, 5 runs (14 atoms, 144 k-points, spin-polarised): from 23 s (bands at 84 k-points) to 91 s (bands at 320 k-points) on 16 vCPUs (Intel Xeon), summing to 3.7 min.", "r²SCAN single point with band energies (14 atoms, 144 k-points, bands at 1 k-point, spin-polarised): 54 s on 4 vCPUs (Intel Xeon).", "BoltzTraP2, band interpolation and Boltzmann transport (14 atoms, 5 bands, 223 irreducible k-points): 6 s on 4 vCPUs (AMD EPYC).", "Together these used 63 vCPU-minutes."]}}